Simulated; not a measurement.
{"formula": "BaHI3O9", "space_group": "P2_1/c", "property": "point defect", "of": {"defect": "O vacancy", "site": ["O", "4e", 0.2329, 0.6277, 0.4874]}, "method": {"name": "DD-RSH-CAM supercell at one k-point, with the atoms held where r²SCAN left them after a search in PBEsol, and corrected for its size", "program": "VASP 6.6.1, with our DFT code for the band gap and the permittivities, and pydefect 0.10.1 for the correction", "known_error": "Seven anion vacancies' levels were 0.2 eV from measured ones on average."}, "notes": ["In our tests on nine oxides of Zn, Cd or main-group metals, DD-RSH-CAM's gap was always wider than the measured one, by 0.7 eV on average. So this gap may be too wide, and levels may lie nearer one edge or both than is given.", "The remaining notes are on the crystal's structure and ground state.", "The gap in r²SCAN is typically 20 to 30% too narrow, by our tests.", "With spin–orbit coupling a gap in r²SCAN is usually too narrow, so it needn't be nearer the real one than the gap without."], "caution": "Some of these results are doubtful; see the notes after them.", "structure": {"cell": {"a": 7.793, "b": 8.038, "c": 13.849, "beta": 92.76}, "sites": [["Ba", "4e", 0.1513, 0.2041, 0.001], ["H", "4e", 0.2817, 0.6635, 0.6759], ["I", "4e", 0.0299, 0.5095, 0.2318], ["I", "4e", 0.3219, 0.6696, 0.9667], ["I", "4e", 0.4335, 0.2054, 0.2715], ["O", "4e", 0.0071, 0.1889, 0.6701], ["O", "4e", 0.0527, 0.5469, 0.6526], ["O", "4e", 0.1623, 0.1031, 0.3287], ["O", "4e", 0.1804, 0.5526, 0.0415], ["O", "4e", 0.2329, 0.6277, 0.4874], ["O", "4e", 0.3375, 0.7019, 0.7367], ["O", "4e", 0.3378, 0.1005, 0.8045], ["O", "4e", 0.4031, 0.2152, 0.1421], ["O", "4e", 0.485, 0.1758, 0.4524]], "relaxed_in": "r²SCAN", "starting_structure": "a measured one from the Crystallography Open Database"}, "values": {"host_band_gap_eV": 6.14, "stable_charges": null, "transition_levels": [{"charges": "+2/0", "above_valence_band_eV": 2.52, "below_conduction_band_eV": 3.62}, {"charges": "0/-2", "above_valence_band_eV": null, "below_conduction_band_eV": null}]}, "ground_state": {"method": "r²SCAN", "program": "our DFT code", "energy_above_hull_meV_per_atom": 0, "magnetic_order": "none"}, "notes_on_the_results": {"notes": ["Charges from +2 to −2 were calculated, in a supercell of 112 atoms whose images lie 11.2 Å apart. There, at one mean-value k-point, away from Γ, VASP relaxed twelve defect structures with PBEsol, and then, with r²SCAN, the best at each charge that the defect held. A relaxation stops, often at its first step in the second functional, once it is predicted to gain under 4 meV more in the first or 8 meV in the second, and that gain is counted. One that runs out of steps may have up to 50 meV left. The size correction (after Kumagai and Oba) uses a static permittivity of 9.0 to 11.4 by axis. Of three sites it is on the one that is lowest at a charge of +2, by 0.09 and 0.16 eV in PBEsol. Its other charges were started only there, and on another site its levels may differ. Of the nine sites that O has, only three were calculated.", "VASP then ran DD-RSH-CAM on five of the defect's structures and on the perfect cell, with the atoms held. Those are the states that were stable in r²SCAN or might become so, and the hybrid hasn't tested any other charge. The valence-band top is the perfect cell's highest level, moved by r²SCAN's step from its k-point to the true top, and the gap of 6.1 eV is DD-RSH-CAM's by our DFT code. These values leave out spin–orbit coupling, which narrows the ground state's gap by 0.11 eV. DD-RSH-CAM's share of exact exchange falls from 100% at short range to 27% at long range, which is the inverse of the crystal's electronic permittivity, and is half way between at 0.4 Å.", "The study in r²SCAN has these doubts. At a charge of −2, but for the move of the conduction-band bottom to HSE06's, electrons are bound hardly more deeply than in the perfect crystal, if at all, and may lie on the host. So that charge isn't counted. Whether a charge more negative than 0 is stable isn't known, since that turns on an energy that this method can't give. The hybrid ran only on its structures, so a level beside a charge of −2 isn't settled here either.", "As the Fermi level rises through the gap, the defect's charge seems to go from +2 to 0, then −2. (+2/0) lies 2.52 eV above the valence-band top and 3.62 eV below the conduction-band bottom. It takes more than one electron at once, but there the charge +1 lies 0.08 eV higher, so near that a negative U isn't shown. (0/−2) isn't settled, and came out 4.22 eV above the valence-band top and 1.91 eV below the conduction-band bottom. It takes more than one electron at once (negative U), and there the charge −1 lies 0.82 eV higher.", "Counting from the valence-band top, the study from r²SCAN's energies, in HSE06's gap of 4.7 eV, has (+2/+1) at 1.61 eV; (+1/0) at 1.67 eV; (0/−2) at 3.13 eV. That puts (+2/+1) 3.12 eV, (+1/0) 3.07 eV and (0/−2) 1.60 eV below HSE06's conduction-band bottom. Not all of that study's levels are settled.", "At a charge of +2, its nearest I (at first 1.80 Å away) moves about 0.5 Å outwards. At a charge of 0, its nearest I (at first 1.80 Å away) moves about 0.05 Å inwards. At a charge of −2, one O atom nearby moves 3.5 Å, into the empty site (so that the vacancy is then on that atom's site), and then has 1 H at 0.98 Å.", "At a charge of +2, DD-RSH-CAM leaves a force of 2.1 eV/Å, net of any in the perfect cell, on an atom, so that state might gain up to some tenths of an eV by relaxing.", "At a charge of −2 the vacancy has moved from the site that is named to a neighbouring one, which may be of another kind. Only the nearest neighbours are listed, so longer bonds may be left out.", "The remaining notes are on the crystal's structure and ground state.", "The ground state's band edges weren't searched for again with spin–orbit coupling, so its gap with that may be too wide."]}, "run_times": {"this_property": ["Our DFT code, r²SCAN DFPT permittivity and Born charges with their ground state (56 atoms, 12 k-points, further k-points of its own for the field's response): 58 s on 16 vCPUs (AMD EPYC).", "Our DFT code, RPA@r²SCAN dielectric matrix at one q-point with its ground state (56 atoms, 1 k-point, 3,615 empty bands, 100 eV screening cutoff): 4.3 min on 16 vCPUs (Intel Xeon).", "Our DFT code, DD-RSH-CAM single point (56 atoms, 8 k-points): 2.8 min on 32 vCPUs (AMD EPYC).", "Our DFT code, DD-RSH-CAM's screened stand-in single point with band energies (56 atoms, 8 k-points, bands at 2 k-points): 8.3 min on 32 vCPUs (Intel Xeon).", "Our DFT code, r²SCAN single point (56 atoms, 12 k-points): 9 s on 16 vCPUs (AMD EPYC).", "Our DFT code, HSE06 single point with band energies (56 atoms, 8 k-points, bands at 2 k-points): 4.8 min on 32 vCPUs (AMD EPYC).", "Our DFT code, r²SCAN single point with band energies (56 atoms, 24 k-points, bands at 4 k-points): 20 s on 16 vCPUs (AMD EPYC).", "Our DFT code, r²SCAN DFPT Γ-point phonons, permittivity and Born charges with their ground state (56 atoms, 12 k-points, further k-points of its own for the field's response): 9.4 min on 16 vCPUs (Intel Xeon).", "pydefect, finite-size charge corrections, 18 runs: 2 to 4 s each on 4 vCPUs, summing to 48 s.", "Its runs, timed or not, include those on the perfect crystal, and the semilocal search for the defect's structures."]}}